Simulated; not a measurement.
{"formula": "U3CrSb5", "space_group": "P6_3/mcm", "property": "electric field gradients and quadrupole couplings", "method": {"name": "r²SCAN", "program": "dft", "known_error": "In our tests on 74 crystals, none a known magnet or with a U, 83 quadrupole couplings lay typically 10% from the measured ones, but small ones can be far off, and in four salts with nearly degenerate d orbitals Fe's Mössbauer splittings were mostly 1.6 to 3 times too large."}, "notes": ["The gradients are for atoms at rest. Vzz is the tensor's principal value of largest size. A coupling is the size of eQVzz/h, for the isotope's tabulated quadrupole moment Q (Stone, IAEA, INDC(NDS)-0833, 2021). A site's number counts its element's sites in the structure's order.", "Spin–orbit coupling is left out, which can move the gradients at and beside U and Sb. In our tests it moved some heavy elements' by next to nothing, and Bi's in Bi₂Se₃ by over half.", "The gradients are those of the magnetic state, whose order, uneven filling of the orbitals or slight distortion can give a site a gradient or an asymmetry that the structure's symmetry forbids. Where it makes a site's atoms differ, the largest is given. An NQR line leaves out the hyperfine field of that order, which would split it.", "The remaining notes are on the crystal's structure and ground state.", "A partly filled 5f shell has several states in r²SCAN, and a calculation can end in one that is up to 0.1 eV per atom above the lowest, with another gap and another ranking of the magnetic orders. In our tests, r²SCAN's volumes for metals with moments on uranium ran from 4% too small to 7% too large.", "DFT can miss strong correlation in the 5f bands of uranium, so the real states at the Fermi level may be quite different.", "r²SCAN can give a metal moments that are too large, or that the real one lacks, and can choose the wrong order."], "caution": "Some of these results are doubtful; see the notes after them.", "structure": {"cell": {"a": 9.258, "c": 6.199}, "sites": [["U", "6g", 0.3867, 0, 0.25], ["Cr", "2b", 0, 0, 0], ["Sb", "4d", "1/3", "2/3", 0], ["Sb", "6g", 0.7431, 0, 0.25]], "relaxed_in": "r²SCAN", "starting_structure": "a calculated one from the Materials Project"}, "values": {"sites": {"U": {"Vzz_1e21_V_per_m2": null}, "Cr": {"Vzz_1e21_V_per_m2": -0.89, "asymmetry": 0.0, "isotope": "53Cr", "quadrupole_coupling_size_MHz": 3.21, "highest_NQR_line_MHz": 1.61}, "Sb1": {"Vzz_1e21_V_per_m2": 28.2, "asymmetry": 0.0, "Vzz_axis": "along c (towards a neighbouring Sb)", "isotope": "121Sb", "quadrupole_coupling_size_MHz": 371, "highest_NQR_line_MHz": 111}, "Sb2": {"Vzz_1e21_V_per_m2": -9.41, "asymmetry": 0.35, "Vzz_axis": "at right angles to c (towards a neighbouring U)", "isotope": "121Sb", "quadrupole_coupling_size_MHz": 124, "highest_NQR_line_MHz": 36.2}}}, "ground_state": {"method": "r²SCAN", "program": "dft", "energy_above_hull_meV_per_atom": 0, "magnetic_order": "ferromagnetic"}, "notes_on_the_results": {"notes": ["In 10²¹ V/m², Vzz comes out as +3.72 (asymmetry 0.30) at U. That isn't given as a value, since the f shell may be partly filled, and this calculation can't be relied on for which of its orbitals are filled.", "By Löwdin's projections, Sb1's p orbital along the axis of Vzz holds 0.97 electrons, and the two across it 1.20 each on average; Sb2's p orbital along the axis of Vzz holds 1.20 electrons, and the two across it 1.18 each on average. These counts move charge from anions to cations, so they compare only between sites with like neighbours, and to about 0.03 electron. In our tests such counts followed large changes of a gradient, but not always those of about 10%.", "At Cr, a coarser mesh of k-points may change the gradient by up to a quarter, or by 0.04 × 10²¹ V/m² where it is small.", "The remaining notes are on the crystal's structure and ground state.", "The ground state's moments on uranium are the spins alone, without the orbital moments that spin–orbit coupling brings. The real moments on uranium, and their order, may be quite different, and in many such metals they vanish."]}, "run_times": {"this_property": ["r²SCAN single point with electric field gradients, 2 runs (18 atoms, spin-polarised): 1.9 min (216 k-points) and 2.9 min (539 k-points) on 16 vCPUs (AMD EPYC).", "r²SCAN single point (18 atoms, 216 k-points, spin-polarised): 2.2 min on 16 vCPUs (AMD EPYC).", "Together these used 1.9 vCPU-hours."]}}